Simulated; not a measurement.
{"formula": "CuAlTeO6", "space_group": "P4_2nm", "property": "altermagnetism and spin splitting", "method": {"name": "r²SCAN", "program": "dft", "known_error": "Its classing of a given order agreed with a second analysis for all 137 antiferromagnets in our tests, so it is as sure as the calculated order and structure."}, "notes": ["These values belong to the calculated collinear order, which may well not be the real one, and another order would have others.", "In the calculated order, spins are opposed in half of the Cu–Cu pairs at 4.49 Å and in half at 5.45 Å. The real crystal's pattern can be another.", "The values leave out spin–orbit coupling.", "The remaining notes are on the crystal's structure and ground state.", "r²SCAN can choose the wrong magnetic order, or give one to a crystal that really has none."], "caution": "The crystal's structure or ground state is in some doubt; see the notes after the results.", "values": {"is_altermagnet": false, "largest_spin_moment_within_a_sphere_μB": 1.05, "best_other_order_less_best_altermagnet_meV_per_magnetic_atom": -64}, "structure": {"cell": {"a": 4.494, "c": 8.86}, "sites": [["Cu", "2a", 0, 0, 0], ["Al", "2a", 0, 0, 0.33], ["Te", "2a", 0, 0, 0.6658], ["O", "4c", 0.1901, 0.1901, 0.4972], ["O", "4c", 0.1957, 0.1957, 0.1713], ["O", "4c", 0.1988, 0.1988, 0.8285]], "relaxed_in": "r²SCAN", "starting_structure": "a calculated one from the Alexandria database"}, "ground_state": {"method": "r²SCAN", "program": "dft", "energy_above_hull_meV_per_atom": 21, "magnetic_order": "antiferromagnetic"}, "notes_on_the_results": {"notes": ["It isn't an altermagnet, since a translation takes one spin's atoms to the other's, which makes the two spins' bands the same at every k-point. Of the orders that were searched, the best altermagnet lies 64 meV per Cu higher. That compares the best order of each sort on the structure and k-points of the search's rougher runs, and so leaves out what each gains by relaxing.", "The remaining notes are on the crystal's structure and ground state.", "Without a U, the gap in r²SCAN of a compound with moments on an open d shell can be several times too narrow."]}}